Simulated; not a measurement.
{"material": "amorphous C₆₁B₁₉H₁₂N₈ at 2.647 g/cm³", "family": "covalent amorphous films", "design": {"base": "C", "second": "N", "second_percent": 8, "third": "B", "third_percent": 19, "fourth": "H", "fourth_percent": 12, "packing": 85}, "nominal_atomic_percent": {"B": 19.0, "C": 61.0, "H": 12.0, "N": 8.0}, "method": "One cell of this glass, which learned potentials quenched from the melt and DFT then relaxed. One cell's values scatter about the glass's. Springs hindered gas molecules from forming while it was hot, and where there is Si they also hinder any O from bonding to C or H. The density is an input. So fast a quench leaves far more dangling bonds than a real film has, and the composition may really crystallise or unmix. VASP then calculated the cells in r²SCAN+rVV10 at one k-point, without spin. A cell counts as relaxed if no force is over 0.15 eV/Å. A learned potential proposes how the ions follow a strain or a field, and directions in which it slides are pinned. That can leave one cell's modulus a fifth too high. The moduli are Voigt's averages, an upper bound. Neighbours are counted within 0.4 Å of the sum of their covalent radii but not across four-membered rings, and their means are over the atoms other than hydrogen. The mean bond length averages each kind of bond's median, and leaves out bonds to hydrogen. The formation energy is from the elements' crystals and molecules, whose runs had their own cutoff and k-meshes, with no correction. The electrons' responses are plain r²SCAN's. The spectrum is of independent electrons on a finer mesh, with the empty bands raised by HSE06's shift. The index is at 633 nm, from ε∞ in a finite field, with that spectrum's dispersion. A defect's absorption can pull a cell's index below √ε∞.", "check_against_measurements": {"summary": "Against measurements on deposited films, at their measured densities, this method's mean error, and its root-mean-square error in a change, were: Young's modulus 15% high and 31% (9 cases, and 4 with no value); index 31% high and 76% (10 cases, and 7 with no value); dielectric constant κ 4% low and 23% (13 cases, and 1 with no value). Over amorphous materials of all sorts, they were 1% high and 2% for 50 bond lengths, and 1% high and 13% for 53 coordination numbers. The index did no better than predicting no change. No formation energy or thermal conductivity was compared.", "properties": {"Young's modulus": {"bar": "missed, with an error in a change of 31%, against a bar of 22% and 143% for predicting no change", "least_change_taken_as_resolved": "37%"}, "dielectric constant κ": {"bar": "missed, with an error in a change of 23%, against a bar of 15% and 40% for predicting no change", "least_change_taken_as_resolved": "27%"}, "mean bond length": {"bar": "missed, with an error in a change of 2.7% among films, against a bar of 2% and 22% for predicting no change", "least_change_taken_as_resolved": "4%"}, "mean coordination number": {"bar": "missed, with an error in a change of 13% (15% among films), against a bar of 10% and 69% for predicting no change", "least_change_taken_as_resolved": "17%"}}, "failed": {"refractive index": "an error in a change of 76%, against a bar of 3.5% and 18% for predicting no change"}}, "atoms_in_the_cell": {"B": 22, "C": 68, "H": 13, "N": 9}, "density_g_per_cm3": 2.647, "youngs_modulus_gpa": 414.66, "mean_coordination": 3.444, "mean_bond_length_angstrom": 1.518, "formation_energy_ev_per_atom": 0.214, "pressure_gpa": 10.452, "bulk_modulus_gpa": 269.603, "shear_modulus_gpa": 166.71, "failures": [], "structure_from_the_learned_potential": {"cubic_cell_side_angstrom": 9.081, "positions_angstrom": {"B": [[7.373, 3.729, 5.524], [8.676, 6.023, 1.672], [5.243, 3.327, 4.618], [3.899, 1.219, 4.015], [0.348, 2.283, 5.882], [2.781, 4.45, 2.182], [2.11, 4.515, 8.055], [0.105, 1.109, 1.819], [8.085, 8.58, 5.879], [8.622, 8.087, 0.742], [4.751, 4.438, 0.278], [2.283, 2.255, 1.21], [4.338, 1.505, 8.896], [8.637, 8.047, 3.257], [8.191, 3.357, 1.595], [8.14, 5.333, 3.464], [4.297, 8.768, 7.089], [8.792, 5.712, 5.8], [7.192, 6.793, 7.654], [5.734, 8.295, 5.879], [3.829, 8.305, 0.14], [1.88, 0.882, 7.426]], "C": [[1.071, 1.539, 0.571], [3.202, 1.996, 6.805], [0.544, 6.61, 8.059], [2.112, 5.59, 2.896], [2.389, 7.992, 3.147], [2.702, 8.022, 4.583], [8.518, 5.878, 7.369], [1.152, 6.006, 5.233], [2.118, 6.887, 2.419], [0.33, 2.395, 8.565], [2.116, 7.068, 5.574], [5.011, 5.224, 2.943], [8.034, 2.23, 5.233], [8.009, 2.693, 0.066], [1.519, 5.203, 4.06], [0.745, 3.808, 8.157], [2.872, 0.379, 4.975], [7.241, 1.221, 5.982], [5.108, 5.939, 5.281], [1.188, 3.842, 4.177], [1.934, 6.063, 7.837], [4.733, 2.947, 1.73], [7.477, 3.839, 8.417], [8.175, 0.615, 7.064], [7.263, 1.413, 0.172], [7.208, 8.06, 8.803], [5.607, 0.938, 4.063], [3.972, 6.841, 8.768], [2.69, 9.022, 2.2], [2.656, 6.277, 0.068], [5.936, 3.385, 6.028], [1.862, 7.151, 0.983], [1.455, 3.017, 5.283], [5.358, 6.518, 2.506], [5.433, 3.266, 7.257], [0.36, 1.503, 7.203], [0.386, 6.817, 0.521], [7.527, 0.319, 8.372], [8.542, 4.526, 7.93], [3.828, 1.876, 1.294], [4.338, 4.266, 1.991], [6.262, 2.266, 3.574], [6.182, 9.063, 1.787], [6.385, 7.952, 0.908], [5.106, 4.892, 4.293], [5.141, 6.005, 0.073], [6.136, 0.605, 5.419], [5.87, 5.679, 7.863], [3.146, 0.569, 6.429], [6.079, 2.462, 2.092], [7.719, 2.269, 3.845], [2.416, 8.558, 0.804], [6.079, 4.164, 8.277], [5.755, 6.745, 1.19], [8.768, 2.34, 2.766], [1.608, 0.34, 8.943], [5.211, 7.269, 4.811], [2.678, 6.813, 6.778], [4.154, 2.635, 7.779], [4.989, 6.01, 6.749], [3.471, 1.019, 2.47], [0.898, 3.131, 3.004], [4.038, 7.043, 7.259], [3.484, 3.813, 8.487], [2.888, 2.971, 5.714], [5.78, 8.864, 3.104], [6.482, 1.262, 1.299], [5.496, 7.547, 3.468]], "H": [[3.348, 3.229, 3.78], [6.67, 3.363, 1.827], [1.936, 0.88, 4.713], [2.915, 3.27, 0.184], [3.783, 7.671, 4.627], [1.142, 3.656, 7.079], [0.566, 7.612, 7.616], [7.071, 6.801, 5.602], [0.148, 0.427, 4.513], [2.764, 5.331, 0.624], [3.21, 3.974, 6.022], [0.715, 8.803, 8.704], [1.373, 5.212, 5.989]], "N": [[8.2, 4.711, 2.066], [3.801, 2.703, 4.519], [8.396, 6.674, 2.969], [8.824, 8.83, 2.002], [7.065, 7.55, 6.292], [1.906, 3.304, 2.12], [4.508, 0.19, 8.466], [7.946, 4.952, 4.879], [8.759, 8.614, 4.583]]}}, "structure_relaxed_by_dft": {"cubic_cell_side_angstrom": 9.081, "positions_angstrom": {"B": [[7.376, 3.759, 5.527], [8.676, 6.027, 1.649], [5.234, 3.292, 4.616], [3.897, 1.221, 4.018], [0.299, 2.268, 5.894], [2.768, 4.482, 2.157], [2.128, 4.535, 8.047], [0.113, 1.145, 1.84], [8.095, 8.557, 5.872], [8.754, 8.162, 0.771], [4.773, 4.399, 0.226], [2.267, 2.267, 1.25], [4.286, 1.526, 8.902], [8.649, 8.044, 3.261], [8.24, 3.355, 1.577], [8.133, 5.335, 3.449], [4.197, 8.763, 7.18], [8.821, 5.707, 5.775], [7.16, 6.769, 7.609], [5.808, 8.22, 5.747], [3.84, 8.309, 0.182], [1.892, 0.958, 7.483]], "C": [[1.066, 1.564, 0.591], [3.128, 1.973, 6.862], [0.551, 6.632, 8.047], [2.112, 5.606, 2.876], [2.333, 8.016, 3.173], [2.524, 8.074, 4.585], [8.519, 5.894, 7.35], [1.199, 5.957, 5.245], [2.11, 6.9, 2.429], [0.335, 2.413, 8.558], [2.141, 7.069, 5.554], [5.026, 5.202, 2.964], [8.003, 2.196, 5.226], [8.024, 2.697, 0.061], [1.583, 5.168, 4.061], [0.765, 3.819, 8.124], [2.878, 0.362, 4.989], [7.198, 1.206, 5.988], [5.045, 5.895, 5.305], [1.205, 3.834, 4.2], [1.957, 6.086, 7.828], [4.725, 2.988, 1.698], [7.487, 3.825, 8.379], [8.172, 0.58, 7.058], [7.28, 1.401, 0.171], [7.117, 8.04, 8.724], [5.56, 0.917, 4.055], [4.002, 6.852, 8.8], [2.682, 9.056, 2.228], [2.669, 6.291, 0.069], [5.95, 3.362, 6.0], [1.872, 7.16, 0.982], [1.394, 3.032, 5.355], [5.413, 6.491, 2.505], [5.431, 3.235, 7.223], [0.354, 1.478, 7.203], [0.385, 6.839, 0.503], [7.543, 0.274, 8.381], [8.547, 4.529, 7.897], [3.797, 1.912, 1.277], [4.325, 4.279, 2.029], [6.209, 2.267, 3.574], [6.2, 9.044, 1.764], [6.415, 7.928, 0.889], [5.112, 4.863, 4.311], [5.161, 5.963, 0.093], [6.113, 0.57, 5.413], [5.879, 5.646, 7.855], [3.243, 0.571, 6.395], [6.06, 2.456, 2.084], [7.688, 2.28, 3.852], [2.437, 8.575, 0.828], [6.086, 4.152, 8.254], [5.808, 6.7, 1.198], [8.757, 2.366, 2.768], [1.623, 0.368, 8.975], [5.016, 7.289, 4.793], [2.71, 6.839, 6.785], [4.147, 2.634, 7.776], [4.999, 6.001, 6.728], [3.449, 1.057, 2.483], [0.93, 3.129, 3.042], [4.086, 7.121, 7.269], [3.502, 3.841, 8.46], [2.842, 2.96, 5.757], [5.785, 8.839, 3.087], [6.497, 1.252, 1.298], [5.502, 7.534, 3.446]], "H": [[3.316, 3.221, 3.817], [6.67, 3.34, 1.833], [1.966, 0.949, 4.768], [2.92, 3.339, 0.165], [3.944, 7.62, 4.691], [1.107, 3.664, 7.002], [0.578, 7.631, 7.597], [7.088, 6.727, 5.549], [0.218, 0.398, 4.546], [2.767, 5.342, 0.623], [3.177, 3.957, 6.078], [0.699, 8.82, 8.754], [1.467, 5.199, 6.012]], "N": [[8.211, 4.707, 2.042], [3.767, 2.688, 4.553], [8.398, 6.674, 2.954], [8.863, 8.858, 2.024], [7.052, 7.508, 6.217], [1.881, 3.35, 2.107], [4.515, 0.204, 8.5], [7.933, 4.964, 4.872], [8.775, 8.608, 4.595]]}}, "run_times": ["melt and quenches on learned NEPs in LAMMPS, and an anneal on PET-MAD-S 1.6, 6 runs (107 to 112 atoms): 5,753 to 8,659 s each on 4 vCPUs (AMD EPYC).", "r²SCAN+rVV10 relaxation in VASP, 5 runs (107 to 112 atoms): 379 to 882 s each on 16 vCPUs (AMD EPYC).", "r²SCAN response to a field in VASP, with no result, 2 runs: 38 to 42 s each on 16 vCPUs (AMD EPYC, Intel Xeon).", "r²SCAN+rVV10 elastic constants in VASP, 5 runs (107 to 112 atoms): 420 to 1,364 s each on 16 vCPUs (AMD EPYC, Intel Xeon).", "HSE06 levels in VASP, 3 runs (107 to 108 atoms): 66 to 112 s each on 16 vCPUs (AMD EPYC).", "r²SCAN optical spectrum in VASP, 3 runs (107 to 108 atoms): 232 to 399 s each on 16 vCPUs (AMD EPYC).", "r²SCAN response to a field in VASP (107 atoms): 1,896 s on 16 vCPUs (AMD EPYC).", "r²SCAN+rVV10 force constants in VASP (107 atoms): 573 s on 16 vCPUs (AMD EPYC)."]}